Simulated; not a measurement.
{"material": "amorphous Al₅₁La₃₆Zn₁₃ oxide", "family": "silicate glasses and oxynitrides", "design": {"base": "Al", "second": "La", "second_percent": 36, "third": "Zn", "third_percent": 13, "fourth": null, "fourth_percent": 0, "nitrogen": 0}, "nominal_atomic_percent": {"Al": 20.94, "La": 14.78, "O": 58.93, "Zn": 5.34}, "method": "The learned potential PET-MAD-S 1.6 cooled 6 melts of about 101 atoms (starting temperature 3400 to 4200 K) at 74 to 92 K/ps, with its pressure corrected to DFT's, to 45% of their starting temperature, and then to 300 K in a few ps. r²SCAN+rVV10 then relaxed each glass's atoms and volume at 0 K. Springs kept the hot anions from pairing. So fast a quench leaves more disorder than a real glass has, and the composition may really crystallise or unmix. VASP then calculated the cells in r²SCAN+rVV10 at one k-point, without spin. A cell counts as relaxed if no force is over 0.15 eV/Å. A learned potential proposes how the ions follow a strain or a field, and directions in which it slides are pinned. That can leave one cell's modulus a fifth too high. The moduli are Voigt's averages, an upper bound. Neighbours are counted within 1.32 times the cation's usual distance to its three nearest anions, and their means are over the cations. The mean bond length averages each kind of bond's median. The formation energy is from the elements' crystals and molecules, whose runs had their own cutoff and k-meshes, with no correction. The electrons' responses are plain r²SCAN's. The spectrum is of independent electrons on a finer mesh, with the empty bands raised by HSE06's shift. Tauc's line is fitted where α is 30,000 to 200,000 per cm, and no gap is given where it ends well below the cells' lowest transitions. The index is at 633 nm, from ε∞ in a finite field, with that spectrum's dispersion.", "check_against_measurements": {"summary": "Against measurements on dense films and bulk glasses of oxides and oxynitrides, this method's mean error, and its root-mean-square error in a change, were: density 1% low and 5% (45 cases); Young's modulus 18% low and 21% (29 cases); index 1% high and 3% (34 cases); dielectric constant κ 3% low and 37% (76 cases); Tauc gap 13% low and 23% (31 cases, and 1 with no value). Over amorphous materials of all sorts, they were 1% high and 2% for 50 bond lengths, and 1% high and 13% for 53 coordination numbers. No formation energy or thermal conductivity was compared.", "properties": {"density": {"bar": "met", "least_change_taken_as_resolved": "12%"}, "Young's modulus": {"bar": "missed, with an error in a change of 21% (23% among films), against a bar of 11% and 64% for predicting no change", "least_change_taken_as_resolved": "26%"}, "refractive index": {"bar": "missed, with an error in a change of 4.1% among films, against a bar of 3.5% and 19% for predicting no change", "least_change_taken_as_resolved": "7%"}, "dielectric constant κ": {"bar": "missed, with an error in a change of 37% (45% among films), against a bar of 15% and 90% for predicting no change", "least_change_taken_as_resolved": "45%"}, "Tauc gap": {"bar": "missed, with an error in a change of 23%, against a bar of 9% and 39% for predicting no change", "least_change_taken_as_resolved": "26%"}, "mean bond length": {"bar": "missed, with an error in a change of 2.7% among films, against a bar of 2% and 22% for predicting no change", "least_change_taken_as_resolved": "4%"}, "mean coordination number": {"bar": "missed, with an error in a change of 13% (15% among films), against a bar of 10% and 69% for predicting no change", "least_change_taken_as_resolved": "17%"}}}, "known_limit": "In the comparison with measurements, five of nine films with much La or Zr had a calculated κ of 1.6 to 1.8 times the measured one, though two of LaLuO₃ had a third too little. So a rise in κ that comes from adding either may not be real.", "density_g_per_cm3": {"mean": 4.743, "standard_error": 0.026, "cells": 6}, "youngs_modulus_gpa": {"mean": 88.339, "standard_error": 5.477, "cells": 5}, "refractive_index": {"mean": 1.855, "standard_error": 0.003, "cells": 4}, "static_dielectric_constant": {"mean": 15.894, "standard_error": 0.579, "cells": 4}, "tauc_gap_ev": {"mean": 5.345, "standard_error": 0.094, "cells": 4}, "mean_coordination": {"mean": 5.161, "standard_error": 0.062, "cells": 6}, "mean_bond_length_angstrom": {"mean": 2.152, "standard_error": 0.004, "cells": 6}, "formation_energy_ev_per_atom": {"mean": -3.248, "standard_error": 0.009, "cells": 6}, "reuss_lower_bound_on_youngs_modulus_gpa": 77.956, "neighbours": {"Al": {"O": {"number": 4.175, "median_distance_angstrom": 1.77}}, "La": {"O": {"number": 6.9, "median_distance_angstrom": 2.513}}, "O": {"Al": {"number": 1.478, "median_distance_angstrom": 1.77}, "La": {"number": 1.744, "median_distance_angstrom": 2.513}, "Zn": {"number": 0.374, "median_distance_angstrom": 1.978}}, "Zn": {"O": {"number": 4.156, "median_distance_angstrom": 1.978}}}, "spectrum": {"note": "Near and below the gap it includes the defect states that so fast a quench leaves.", "photon_energy_ev": [4.3, 4.8, 5.3, 5.8, 6.3, 6.8, 7.3, 7.8, 8.3], "epsilon_2": [0.0, 0.003, 0.049, 0.189, 0.529, 1.281, 2.242, 2.722, 2.982]}, "notes_on_the_results": {"remarks": ["Cell 4 gave no elastic constants. They came out unstable, which this method's noise can cause.", "HSE06's highest filled and lowest empty levels at Γ, which may be a defect's, lie 5.01, 4.74, 5.14, 4.66 eV apart in the cells. It puts the six levels on each side of the gap 1.27 eV further apart, on average, than r²SCAN does.", "Tauc's line is fitted to the cells' mean r²SCAN spectrum of independent electrons, raised by that much, where α is 30,000 to 200,000 cm⁻¹. α first reaches 10,000 cm⁻¹ at 5.50 eV and 100,000 cm⁻¹ at 6.45 eV.", "The cells' own indices are 1.860, 1.848, 1.857, 1.853, and those cells' mean density is 4.708 g/cm³."]}, "run_times": ["melt and quench on the learned potential PET-MAD-S 1.6 (with VASP's single points, to correct its pressure), 6 runs (100 to 102 atoms): 4,861 to 9,520 s each on 4 vCPUs (AMD EPYC, Intel Xeon).", "r²SCAN+rVV10 relaxation in VASP, 6 runs (100 to 102 atoms): 621 to 2,802 s each on 16 vCPUs (AMD EPYC, Intel Xeon).", "r²SCAN response to a field in VASP, 4 runs (100 to 102 atoms): 1,791 to 4,669 s each on 16 vCPUs (AMD EPYC, Intel Xeon).", "r²SCAN+rVV10 force constants in VASP, 4 runs (100 to 102 atoms): 1,702 to 2,348 s each on 16 vCPUs (AMD EPYC, Intel Xeon).", "r²SCAN+rVV10 elastic constants in VASP, 5 runs (100 to 102 atoms): 2,816 to 4,461 s each on 16 vCPUs (AMD EPYC, Intel Xeon).", "HSE06 levels in VASP, 4 runs (100 to 102 atoms): 283 to 1,061 s each on 16 vCPUs (AMD EPYC, Intel Xeon).", "r²SCAN optical spectrum in VASP, 4 runs (100 to 102 atoms): 846 to 1,370 s each on 16 vCPUs (AMD EPYC, Intel Xeon).", "r²SCAN+rVV10 elastic constants in VASP, with no result: 3,131 s on 16 vCPUs (AMD EPYC)."]}